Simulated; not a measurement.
{"formula": "ZrCoP", "space_group": "P2_1/m", "property": "plasma frequency and Fermi velocity", "method": {"name": "r²SCAN", "program": "The DFT code and BoltzTraP2 26.3.1", "known_error": "In our tests on 28 metals, its plasma frequencies missed the measured ones by 13% in the median and were mostly too high, most of all in the magnets Fe and FeSn, at 1.7 and 2.6 times the measured."}, "notes": ["BoltzTraP2 interpolated the bands from 603 irreducible k-points. The sums over the Fermi surface are at 300 K, without spin–orbit coupling. The plasma frequency is Drude's, unscreened. All electrons are taken to have one mean free path λ, which isn't calculated. Correlations that make electrons heavier are left out.", "The remaining notes are on the crystal's structure and ground state.", "r²SCAN puts the magnetic metals Cr, Fe and Co too low in energy beside many of their compounds, so one that has been made can seem unstable, most of all where that element is among its competing phases."], "caution": "The crystal's structure or ground state is in some doubt; see the notes after the results.", "values": {"plasma_frequency_eV": 1.86, "rms_fermi_velocity_1e5_m_per_s": 2.27, "resistivity_times_mean_free_path_1e-16_ohm_m2": 34.2, "lowest_plasma_frequency_eV": 1.45, "highest_plasma_frequency_eV": 2.45, "resistivity_times_mean_free_path_along_best_axis_1e-16_ohm_m2": 21.4, "resistivity_times_mean_free_path_along_worst_axis_1e-16_ohm_m2": 53.5}, "structure": {"cell": {"a": 6.236, "b": 3.706, "c": 10.763, "beta": 90.09}, "sites": [["Zr", "2e", 0.0185, 0.25, 0.1228], ["Zr", "2e", 0.1558, 0.25, 0.4234], ["Zr", "2e", 0.5204, 0.25, 0.2057], ["Co", "2e", 0.143, 0.25, 0.7048], ["Co", "2e", 0.5058, 0.25, 0.5893], ["Co", "2e", 0.64, 0.25, 0.9595], ["P", "2e", 0.2748, 0.25, 0.9266], ["P", "2e", 0.7229, 0.25, 0.4137], ["P", "2e", 0.7732, 0.25, 0.7482]], "relaxed_in": "r²SCAN", "starting_structure": "a calculated one from the Alexandria database"}, "ground_state": {"method": "r²SCAN", "program": "dft", "energy_above_hull_meV_per_atom": 39, "magnetic_order": "none"}, "notes_on_the_results": {"notes": ["The plasma frequency is 2.45 eV along b, 1.52 at 8° from [101] and 1.45 at 22° from a, with a root mean square of 1.86. On their own k-mesh, these sums have 0.36 states per eV and atom at the Fermi level.", "The resistivity times λ is 21.4 × 10⁻¹⁶ Ω m² along b, 44.8 at 9° from [101] and 53.5 at 21° from [10−1], with a harmonic mean of 34.2.", "The remaining notes are on the crystal's structure and ground state.", "The crystal lies 39 meV per atom above another structure of this formula, one from the Materials Project in space group Pnma."]}, "run_times": {"this_property": ["r²SCAN single point with band energies, 5 runs (18 atoms, 180 k-points): from 29 s (bands at 224 k-points) to 55 s (bands at 320 k-points) on 16 vCPUs, summing to 3.6 min.", "BoltzTraP2, band interpolation and Boltzmann transport, 3 runs (18 atoms): from 4 s (9 bands, 603 irreducible k-points) to 5 s (8 bands, 224 irreducible k-points) on 4 vCPUs (AMD EPYC), summing to 14 s.", "Together these used 59 vCPU-minutes."]}}